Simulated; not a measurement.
{"formula": "Rb2BeO2", "space_group": "P2_1/c", "property": "spin–orbit splittings at the band edges", "method": {"name": "r²SCAN with spin–orbit coupling", "program": "dft", "known_error": "In our tests on 11 semiconductors with no atom heavier than tellurium, r²SCAN's split-off energies were typically 5% under the measured ones (in Carrier and Wei, arXiv:cond-mat/0403409), while its gaps are usually too narrow, and its spin splittings have had only one test against measurement (Sakano et al., arXiv:1205.3005)."}, "notes": ["The bands, and so the gap, were made self-consistent with spin–orbit coupling, with no atom moved.", "The crystal has an inversion, which with time reversal keeps every level twofold, so no band's spins are split.", "Coordinates of k are in the reciprocal axes of the conventional cell.", "The remaining notes are on the crystal's structure and ground state.", "The gap in r²SCAN is typically 20 to 30% too narrow, by our tests."], "values": {"r²SCAN_gap_without_the_coupling_eV": 3.42, "r²SCAN_gap_with_the_coupling_eV": 3.42, "valence_top_at": "zone-boundary point k = (0.5, 0, −1)", "conduction_bottom_at": "Γ", "valence_spin_splitting_meV": 0, "valence_spin_splitting_coefficient_α_eV_Å": 0, "conduction_spin_splitting_meV": 0, "conduction_spin_splitting_coefficient_α_eV_Å": 0}, "structure": {"cell": {"a": 7.467, "b": 5.892, "c": 11.185, "beta": 132.25}, "sites": [["Rb", "4e", 0.0381, 0.1473, 0.3862], ["Rb", "4e", 0.3513, 0.0633, 0.2504], ["Be", "4e", 0.3578, 0.5787, 0.4783], ["O", "4e", 0.1474, 0.6853, 0.4463], ["O", "4e", 0.4732, 0.6253, 0.4024]], "relaxed_in": "r²SCAN", "starting_structure": "a calculated one from the Open Quantum Materials Database"}, "ground_state": {"method": "r²SCAN", "program": "dft", "energy_above_hull_meV_per_atom": 0, "magnetic_order": "none"}, "notes_on_the_results": {"notes": ["Without the coupling, neither edge is a threefold level that lies clear of the other bands, so no split-off energy is given."]}, "run_times": {"this_property": ["r²SCAN+SOC single point with band energies (20 atoms, 24 k-points, with a search for the band edges over many further k-points): 17 s on 16 vCPUs (Intel Xeon)."]}}